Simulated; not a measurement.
{"formula": "Ba4InBi4", "space_group": "P4_2/nmc", "property": "Bader charges", "method": {"name": "r²SCAN+rVV10, with Bader's analysis of the density", "program": "our DFT code", "known_error": "In our tests on over 100 crystals, our DFT code's and VASP's mean charges of an element differed by 0.01 e in the median, and by about 0.3 e at most, in perchlorates, where our DFT code's match a calculation with all the electrons."}, "notes": ["A Bader charge is not an oxidation state: in a salt it's usually smaller, and in an alloy it also counts how the atoms share the space.", "Our own script averages the atoms' charges, and gives any maximum of the density on a bond between two like atoms of a non-metal or metalloid to those atoms.", "Electrons between the atoms, as in an electride, count as an atom's unless the density has a maximum there.", "The values leave out spin–orbit coupling."], "structure": {"origin_choice": 2, "cell": {"a": 10.212, "c": 7.363}, "sites": [["Ba", "8g", 0.25, 0.0135, 0.5487], ["In", "2a", 0.75, 0.25, 0.75], ["Bi", "8g", 0.25, 0.5094, 0.034]], "relaxed_in": "r²SCAN+rVV10", "starting_structure": "a calculated one from the Alexandria database"}, "values": {"mean_charges_e": {"Ba": 1.29, "In": 0.12, "Bi": -1.32}, "mean_basin_volumes_Å3": {"Ba": 31.9, "In": 24.9, "Bi": 57.8}}, "ground_state": {"method": "r²SCAN+rVV10", "program": "our DFT code", "energy_above_hull_meV_per_atom": 50, "magnetic_order": "none"}, "notes_on_the_results": {"notes": ["The remaining notes are on the crystal's structure and ground state.", "Spin–orbit coupling takes the ground state's density of states at the Fermi level from 0.53 to 0.40 per eV per atom."]}, "run_times": {"this_property": ["Our DFT code, r²SCAN+rVV10 single point with Bader charges (18 atoms, 175 k-points): 28 s on 16 vCPUs (AMD EPYC)."]}}